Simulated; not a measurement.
{"formula": "CaZr2IrO8", "space_group": "Cmmm", "property": "band gap", "method": {"name": "HSE06, without phonons or spin–orbit coupling", "program": "dft", "known_error": "In our one test on a magnet of a 4d or 5d metal HSE06's gap was about 2 eV wider than the measured one, and in 44 magnetic insulators of 3d metals it missed by 0.7 eV on average."}, "notes": ["Whether the gap is direct is judged in the zone of the magnetic cell, which is twice as large as the crystal's primitive cell and folds its bands.", "Spin–orbit coupling, which is left out, may change this gap.", "The remaining notes are on the crystal's structure and ground state.", "The magnetic orders were compared without spin–orbit coupling, which is strong on Ir, and can change which is lowest.", "r²SCAN can choose the wrong magnetic order, or give one to a crystal that really has none."], "values": {"band_gap_eV": 1.71, "gap_type": "indirect, but nearly direct", "least_direct_gap_eV": 1.73, "band_gap_with_spin_orbit_eV": null}, "structure": {"cell": {"a": 6.794, "b": 6.878, "c": 6.548}, "sites": [["Ca", "2a", 0, 0, 0], ["Zr", "4l", 0, 0.5, 0.2457], ["Ir", "2d", 0, 0, 0.5], ["O", "4i", 0, 0.3191, 0], ["O", "4j", 0, 0.2862, 0.5], ["O", "8o", 0.1967, 0, 0.2919]], "relaxed_in": "r²SCAN", "starting_structure": "a calculated one from the Alexandria database"}, "ground_state": {"method": "r²SCAN", "program": "dft", "energy_above_hull_meV_per_atom": 94, "band_gap_eV": 0.63, "band_gap_with_spin_orbit_eV": 0.54, "magnetic_order": "antiferromagnetic"}, "notes_on_the_results": {"notes": ["HSE06 with spin–orbit coupling isn't set up here for magnets. The change that the coupling makes in r²SCAN would leave a gap of 1.62 eV, but what it does to this partly filled shell there needn't hold in HSE06."]}, "run_times": {"this_property": ["HSE06 single point with band energies (24 atoms, 3×3×3 k-mesh, bands at 7 k-points, spin-polarised): 51 s on 16 vCPUs (AMD EPYC)."]}}